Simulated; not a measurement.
{"reaction": "Sn(iPr)(NMe2)3 → Sn(iPr)(NMe2)2 + NMe2", "what": "Loss of NMe2 from tris(dimethylamido)(isopropyl)tin as a radical, in the gas", "ligands": {"iPr": "isopropyl", "NMe2": "dimethylamido"}, "about": "Each species is calculated as one uncharged molecule in vacuum, in its lowest form found, whatever its form in a real solid, liquid or vapour. Molecules are chosen to fill series, and some have never been made.", "series": ["Loss of NMe2 from Sn(NMe2)3Z as a radical, in the gas"], "method": {"program": "The DFT code, in Gaussian basis sets, with all electrons and scalar relativity (X2C).", "structures": "Shapes, conformers and spins were searched with the learned potential OrbMol-v2. The lowest few of each spin were then relaxed in PBE0-D3(BJ), which also gave the harmonic vibrations. That used x2c-TZVPPall on C and H, and the energies' basis on other atoms.", "energies": "Single points on those structures, each with a search for lower electronic states, in x2c-TZVPPall (quadruple zeta from K on) with added diffuse functions, and with no counterpoise correction. Open shells are unrestricted, and so is a singlet where that lowers it. Each species has the spin that is lowest in ωB97M-V, which is the main method. ωB97M(2) is a double hybrid.", "CCSD(T)": "On restricted Hartree–Fock orbitals, in x2c-TZVPPall, plus MP2's change on going to x2c-QZVPPall with added diffuse functions. Hf to Hg instead have cc-pwCVTZ-PP and cc-pwCVQZ-PP, with core potentials. The valence is correlated, with any shells just under it, and the rest is frozen. It isn't extrapolated to a complete basis.", "thermal_terms": "An ideal gas at 1 bar, of rigid rotors with PBE0-D3(BJ)'s unscaled harmonic vibrations. The entropy of modes under about 100 cm⁻¹ is damped by Grimme's formula. Only one conformer counts, so entropies and free energies of floppy molecules are rough. All the methods share these terms, and the spin–orbit shift.", "charges_and_bond_orders": "Intrinsic charges and spin populations come from the DFT code's own form of intrinsic atomic orbitals, and bond orders are Wiberg–Mayer indices in similar orbitals.", "spin_orbit_coupling": "Its shift is that of self-consistent two-component PBE0, in a triple-zeta basis with spin–orbit core potentials on heavy atoms. A light degenerate radical has its first-order lowering instead, and a free F, Cl or Br atom has its hydride's shift plus that lowering (an atom's from the DFT code's built-in PBE atom)."}, "check_against_measurements": "This reaction counts as unchecked, as the check had too few cases like it. On 36 measured main-group bond enthalpies (nearly all to H, halogens or alkyls, and none of them to Ga or In), ωB97M-V is off by a mean of 10 kJ/mol (3.1%), and passes the marks that were set beforehand.", "check_of_the_search": "Of 139 random reactions that were searched again, with 2.5 times the effort and other random starts, 0 of 263 species and 2 of 32 saddles came out over 4 kJ/mol lower. The largest fall in a barrier was 41 kJ/mol (13%). The reaction enthalpies moved by a mean of 0.1 kJ/mol (0.04%). That leaves out 1 whose repeat hadn't ended.", "products_less_reactants": {"enthalpy_at_298_K_kJ_per_mol": {"ωB97M-V": 248.2, "PBE0-D3(BJ)": 226.8, "r²SCAN-D4": 200.2, "ωB97M(2)": 255.0, "CCSD(T)": 254.0}, "agreement": "The 5 values agree on its sign. They span 55 kJ/mol, or 22% of ωB97M-V's.", "its_parts_kJ_per_mol": {"ωB97M-V electronic energy": 260.8, "spin–orbit shift": -0.2, "PBE0-D3(BJ) zero-point energy": -13.9, "heating to 298 K": 1.4}, "PBE0-D3(BJ)_entropy_at_298_K_J_per_mol_K": 200, "ωB97M-V_Gibbs_energy_at_1_bar_kJ_per_mol": {"298 K": 188, "500 K": 146, "700 K": 104}, "D3(BJ)_dispersion's_part_of_PBE0's_value_kJ_per_mol": 20.8}, "the_broken_bond_in_PBE0-D3(BJ)": {"ligand": "NMe2", "distances_Å": {"Sn–N": 2.033}, "bond_order": 0.77, "relaxed_force_constant_N_per_m": 247, "ligand's_intrinsic_charge_e": -0.38, "ligand's_Bader_charge_e": -0.56, "electronic_energy_to_part_the_unrelaxed_fragments_kJ_per_mol": 258, "their_relaxation_afterwards_kJ_per_mol": {"the rest": -18, "the ligand": -2}}, "ceilings_on_the_rate": {"method": "A rough ceiling, as no path was searched: the equilibrium constant, times the rate at which the two products would rejoin if every collision of hard spheres 5 Å across did so, and at most kT/h. A barrier to rejoining, a change of spin or the need to line up makes the real rate lower, perhaps by powers of ten. It's the forward rate alone, in the high-pressure limit, so a small molecule at a reactor's pressure can be far slower, and a surface far faster. The rates aren't checked against measurements, and an error of 10 kJ/mol changes one 8-fold at 300 °C. The methods share their entropies, whose error can be tenfold too, and isn't in the spread.", "200 °C": {"log10_of_the_rate_per_s": {"ωB97M-V": -6.9, "PBE0-D3(BJ)": -4.6, "r²SCAN-D4": -1.6, "ωB97M(2)": -7.7, "CCSD(T)": -7.6}, "spread_across_methods_in_powers_of_ten": 6.0, "in_ωB97M-V": {"set_by": "the products' parting", "ΔH_kJ_per_mol": 247, "log10_of_the_prefactor_of_exp(−ΔH/RT)_per_s": 20.3}}, "300 °C": {"log10_of_the_rate_per_s": {"ωB97M-V": -2.1, "PBE0-D3(BJ)": -0.2, "r²SCAN-D4": 2.2, "ωB97M(2)": -2.8, "CCSD(T)": -2.7}, "spread_across_methods_in_powers_of_ten": 5.0, "in_ωB97M-V": {"set_by": "the products' parting", "ΔH_kJ_per_mol": 246, "log10_of_the_prefactor_of_exp(−ΔH/RT)_per_s": 20.3}}, "400 °C": {"log10_of_the_rate_per_s": {"ωB97M-V": 1.2, "PBE0-D3(BJ)": 2.9, "r²SCAN-D4": 5.0, "ωB97M(2)": 0.7, "CCSD(T)": 0.8}, "spread_across_methods_in_powers_of_ten": 4.3, "in_ωB97M-V": {"set_by": "the products' parting", "ΔH_kJ_per_mol": 245, "log10_of_the_prefactor_of_exp(−ΔH/RT)_per_s": 20.2}}}, "species": [{"species": "Sn(iPr)(NMe2)3", "name": "tris(dimethylamido)(isopropyl)tin", "formula": "C9H25N3Sn", "spin": "singlet", "starts_relaxed": {"by the learned potential": 32, "by DFT, until clearly higher": 2}, "in_PBE0-D3(BJ)": {"bonds_to_the_centre": [{"ligand": "iPr", "count": 1, "distances_Å": {"Sn–C": 2.159}, "bond_order": 0.81, "relaxed_force_constant_N_per_m": 196, "ligand's_intrinsic_charge_e": -0.23}, {"ligand": "NMe2", "count": 1, "distances_Å": {"Sn–N": 2.021}, "bond_order": 0.8, "relaxed_force_constant_N_per_m": 266, "ligand's_intrinsic_charge_e": -0.38}, {"ligand": "NMe2", "count": 2, "distances_Å": {"Sn–N": 2.033}, "bond_order": 0.77, "relaxed_force_constant_N_per_m": 247, "ligand's_intrinsic_charge_e": -0.38}], "angles_degrees": {"C–Sn–N": [110, 117], "N–Sn–N": [101, 117]}, "centre's_charge_e": {"intrinsic": 1.37, "Bader": 2.0}, "dipole_moment_D": 1.28, "highest_filled_level_eV": -5.6, "orbital_gap_eV": 5.3, "zero_point_energy_kJ_per_mol": 886.8, "entropy_at_298_K_J_per_mol_K": 611, "strongest_harmonic_infrared_bands_[cm⁻¹,km/mol]": [[988, 321], [1239, 170], [2944, 487], [2952, 215], [2998, 392]], "atoms_Å": "Sn 0.000 0.000 0.000; C -2.275 1.292 -1.538; C -1.793 -0.112 -1.196; C -1.530 -0.939 -2.447; H -1.533 1.830 -2.134; H -3.196 1.249 -2.130; H -2.477 1.892 -0.649; H -2.548 -0.613 -0.584; H -0.764 -0.477 -3.074; H -2.439 -1.019 -3.053; H -1.194 -1.952 -2.214; C 2.369 0.195 -1.846; N 1.615 0.885 -0.833; C 1.657 2.318 -0.971; H 2.040 0.439 -2.870; H 3.434 0.458 -1.783; H 2.287 -0.886 -1.717; H 1.293 2.667 -1.951; H 1.052 2.797 -0.199; H 2.687 2.687 -0.864; C 0.786 1.462 2.502; N -0.319 1.190 1.617; C -1.578 1.118 2.311; H 0.895 0.711 3.302; H 0.656 2.437 2.991; H 1.724 1.495 1.944; H -2.396 0.906 1.617; H -1.807 2.076 2.798; H -1.601 0.346 3.098; C 1.959 -2.010 1.070; N 0.712 -1.869 0.361; C -0.213 -2.934 0.652; H 2.467 -2.939 0.775; H 1.833 -2.045 2.165; H 2.628 -1.179 0.837; H -1.150 -2.800 0.105; H 0.204 -3.903 0.345; H -0.462 -3.017 1.723"}}, {"species": "Sn(iPr)(NMe2)2", "name": "bis(dimethylamido)(isopropyl)tin", "formula": "C7H19N2Sn", "spin": "doublet", "⟨S²⟩_in_ωB97M-V": 0.76, "starts_relaxed": {"by the learned potential": 32, "by DFT, until clearly higher": 3}, "in_PBE0-D3(BJ)": {"bonds_to_the_centre": [{"ligand": "iPr", "count": 1, "distances_Å": {"Sn–C": 2.223}, "bond_order": 0.81, "relaxed_force_constant_N_per_m": 131, "ligand's_intrinsic_charge_e": -0.2}, {"ligand": "NMe2", "count": 2, "distances_Å": {"Sn–N": 2.059}, "bond_order": 0.86, "relaxed_force_constant_N_per_m": 223, "ligand's_intrinsic_charge_e": -0.33}], "angles_degrees": {"C–Sn–N": [102, 104], "N–Sn–N": [101]}, "centre's_charge_e": {"intrinsic": 0.83, "Bader": 1.29}, "centre's_intrinsic_spin_population": 0.45, "dipole_moment_D": 0.32, "highest_filled_level_eV": -5.02, "orbital_gap_eV": 2.33, "zero_point_energy_kJ_per_mol": 670.2, "entropy_at_298_K_J_per_mol_K": 532, "strongest_harmonic_infrared_bands_[cm⁻¹,km/mol]": [[986, 162], [2953, 440], [2960, 236], [2996, 178], [3009, 69]], "atoms_Å": "Sn 0.000 0.000 0.000; C -2.291 -1.632 -1.283; C -1.517 -1.625 0.022; C -2.421 -1.430 1.225; H -3.044 -2.430 -1.279; H -2.827 -0.690 -1.429; H -1.647 -1.790 -2.149; H -0.942 -2.550 0.117; H -2.947 -0.475 1.164; H -3.177 -2.224 1.266; H -1.872 -1.444 2.169; C 1.084 -1.334 2.513; N 0.803 -0.065 1.895; C 1.722 0.957 2.325; H 2.115 -1.680 2.338; H 0.951 -1.269 3.602; H 0.406 -2.108 2.148; H 2.774 0.690 2.142; H 1.621 1.140 3.404; H 1.526 1.901 1.813; C -1.593 2.358 -1.061; N -1.193 1.682 0.144; C -1.167 2.554 1.286; H -2.605 2.771 -0.949; H -0.931 3.196 -1.330; H -1.608 1.668 -1.909; H -0.457 3.391 1.183; H -2.160 3.000 1.437; H -0.909 1.996 2.187"}}, {"species": "NMe2", "name": "dimethylaminyl radical", "formula": "C2H6N", "smiles": "C[N]C", "spin": "doublet", "⟨S²⟩_in_ωB97M-V": 0.754}], "run_times": ["search over shapes, conformers and spins, with the learned potential OrbMol-v2, 3 runs (9 to 38 atoms): 11 to 748 s each on 4 vCPUs (AMD EPYC).", "PBE0-D3(BJ) relaxations and vibrations, in the DFT code, 2 runs (29 to 38 atoms): 469 to 707 s each on 16 vCPUs (AMD EPYC).", "single points in four functionals, with PBE0's charges and bond orders, in the DFT code, 2 runs (29 to 38 atoms): 100 to 258 s each on 16 vCPUs (AMD EPYC).", "PBE0-D3(BJ) relaxations and vibrations, in the DFT code (9 atoms): 16 s on 4 vCPUs (AMD EPYC).", "single points in four functionals, with PBE0's charges and bond orders, in the DFT code (9 atoms): 31 s on 4 vCPUs (AMD EPYC).", "PBE0 single points without and with spin–orbit coupling, in the DFT code (38 atoms): 36 s on 16 vCPUs (AMD EPYC).", "CCSD(T) in a triple-zeta basis, and MP2 in a quadruple-zeta one, in the DFT code, 2 runs (29 to 38 atoms): 78 to 91 s each on one H200.", "PBE0 single points without and with spin–orbit coupling, in the DFT code (29 atoms): 167 s on 8 vCPUs (AMD EPYC).", "PBE0 single points without and with spin–orbit coupling, in the DFT code (9 atoms): 23 s on 4 vCPUs (AMD EPYC).", "CCSD(T) in a triple-zeta basis, and MP2 in a quadruple-zeta one, in the DFT code (9 atoms): 28 s on 8 vCPUs (AMD EPYC).", "PBE0-D3(BJ) single points of the two unrelaxed fragments, in the DFT code (29 atoms): 17 s on 16 vCPUs (AMD EPYC)."]}